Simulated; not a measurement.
{"formula": "Zr2NiAl3", "space_group": "R-3m", "property": "magnetic ground state among collinear orders", "method": {"name": "r²SCAN", "program": "dft", "known_error": "On metals of V to Ni other than oxides and halides in our tests, it told rightly whether a magnet has a net moment or is an antiferromagnet in 82 of 96, made strong magnets' net moments 14% too large on average, and gave moments to 13 of 22 that have no magnetic order. Its competing phases and elements may have used any of our builds. Put on one zero, their energies agreed within 0.13 meV per atom in nine of ten, but about one magnetic run in fifty ended in another state."}, "notes": ["The moments are spins alone, and a site's is that within a sphere whose radius is about 0.4 of its atom's shortest bond.", "Plain r²SCAN's moments in the antiferromagnetic metals that we tested were about right where the measured ones are large, but 1 to 2 μB too high where those are about 2 μB or less. Plain r²SCAN also gives moments, small or large, to many metals that have no magnetic order."], "caution": "Some of these results are doubtful; see the notes after them.", "values": {"magnetic_order": "antiferromagnetic", "kind_of_order_is_decided_in_this_method": true, "net_moment_μB_per_formula_unit": 0.0, "site_moments_μB": {"Zr": [0.37, -0.37], "Ni": [0.43, -0.43]}, "list_of_orders": [{"order": "the ground state's order (spins opposed in all of the Zr–Zr pairs at 3.06 Å and none at 3.23 Å)", "energy_meV_per_magnetic_atom": -1.4}, {"order": "parallel spins (0.5 μB on Zr and 0.2 μB on Ni)", "energy_meV_per_magnetic_atom": 0}, {"order": "another order (0.5 μB on only half of the Zr and 0.2 μB on only half of the Ni)", "energy_meV_per_magnetic_atom": 8.7}, {"order": "spins opposed in half of the Zr–Zr pairs at 3.06 Å and 1/6 at 3.23 Å (0.3 μB on only half of the Ni)", "energy_meV_per_magnetic_atom": 10.3}]}, "structure": {"cell": {"a": 5.257, "c": 12.473}, "sites": [["Zr", "6c", 0, 0, 0.3734], ["Ni", "3a", 0, 0, 0], ["Al", "9d", 0.5, 0, 0.5]], "relaxed_in": "r²SCAN", "starting_structure": "a calculated one from the Materials Project"}, "ground_state": {"method": "r²SCAN", "program": "dft", "energy_above_hull_meV_per_atom": 8}, "notes_on_the_results": {"notes": ["By their coarse meshes of k-points, the list's energies can be several meV off.", "Spins are parallel out to 3.08 Å, and opposed in all of the Zr–Zr pairs at 3.16 Å and in none at 3.20 Å. The spins form alternating (001) layers, 4.2 Å apart. DFT often gives a metal weak moments that the real one lacks, so this one's may not be real.", "This is the lowest state found from 11 collinear starts. The list's distances and energies, per Zr or Ni atom, are from rougher runs with fewer k-points, on the structure relaxed from parallel spins. With the two compared states relaxed and with the full k-points, this state lies 10.4 meV per Zr or Ni atom below parallel spins. The list leaves out further states, from +12.4 up."]}}